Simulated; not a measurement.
{"formula": "CuGa3As2Se2", "space_group": "P-4m2", "property": "Raman spectrum", "method": {"name": "harmonic modes at Γ, from force constants, Born charges and Raman tensors by perturbation theory in r²SCAN, with Placzek's formula for a powder's areas at 532 nm and 300 K, off resonance", "program": "The DFT code, with our own scripts for the modes, their symmetries and their areas", "known_error": "In our tests on 40 insulators, half of 110 measured Raman lines were met within 1.4%, and nine in ten within 7%."}, "notes": ["Strongest means of largest area. Widths aren't calculated, and a narrow line may stand taller.", "Only a few kinds of bond are examined in naming a mode's motion, so it may also stretch others.", "The remaining notes are on the crystal's structure and ground state.", "r²SCAN puts Cu's and Ag's filled d levels too high, so such a compound's gap is typically 0.6 to 1.1 eV too narrow, and can close."], "caution": "Some of these results are doubtful; see the notes after them.", "structure": {"cell": {"a": 3.976, "c": 11.282}, "sites": [["Cu", "1a", 0, 0, 0], ["Ga", "1d", 0, 0, 0.5], ["Ga", "2f", 0.5, 0.5, 0.2484], ["As", "2g", 0, 0.5, 0.3737], ["Se", "2g", 0, 0.5, 0.8801]], "relaxed_in": "r²SCAN", "starting_structure": "a calculated one, made by putting other elements into a structure from the Materials Project or the Crystallography Open Database and relaxing it with the learned potential PET-OMat"}, "values": {"lines_allowed_by_symmetry": 14, "strongest_line_cm-1": null, "strongest_line_percent_of_area": null, "strongest_line_efficiency_1e-9_per_cm_per_sr": null, "total_efficiency_1e-9_per_cm_per_sr": null, "lines": [{"frequency_cm-1": 59, "symmetry": "E", "area_percent_of_strongest": null, "kinetic_energy_and_motion": "Cu 44%, Se 31%"}, {"frequency_cm-1": 67, "symmetry": "E", "area_percent_of_strongest": null, "kinetic_energy_and_motion": "Ga 55%, As 30%, Se 16%"}, {"frequency_cm-1": 79, "symmetry": "E", "area_percent_of_strongest": null, "kinetic_energy_and_motion": "Ga 57%, As 26%, Se 16%"}, {"frequency_cm-1": 119, "symmetry": "A1", "area_percent_of_strongest": null, "kinetic_energy_and_motion": "Se 42%, Ga 40%, As 19%"}, {"frequency_cm-1": 119, "symmetry": "B2", "area_percent_of_strongest": null, "kinetic_energy_and_motion": "Cu 54%, As 21%, Ga 16%"}, {"frequency_cm-1": 171, "symmetry": "B2", "area_percent_of_strongest": null, "kinetic_energy_and_motion": "Se 42%, Cu 35%, Ga 17%; stretches Cu–Se"}, {"frequency_cm-1": 187, "symmetry": "E", "area_percent_of_strongest": null, "kinetic_energy_and_motion": "Se 55%, Cu 43%; stretches Cu–Se"}, {"frequency_cm-1": 211, "symmetry": "A1", "area_percent_of_strongest": null, "kinetic_energy_and_motion": "As 54%, Se 43%"}, {"frequency_cm-1": 215, "symmetry": "E", "area_percent_of_strongest": null, "kinetic_energy_and_motion": "Se 54%, Ga 46%"}, {"frequency_cm-1": 251, "symmetry": "B2", "area_percent_of_strongest": null, "kinetic_energy_and_motion": "Ga 79%, Se 21%"}, {"frequency_cm-1": 255, "symmetry": "E", "area_percent_of_strongest": null, "kinetic_energy_and_motion": "As 56%, Ga 44%; stretches Ga–As"}, {"frequency_cm-1": 265, "symmetry": "E", "area_percent_of_strongest": null, "kinetic_energy_and_motion": "As 52%, Ga 48%; stretches Ga–As"}, {"frequency_cm-1": 273, "symmetry": "B2", "area_percent_of_strongest": null, "kinetic_energy_and_motion": "Ga 53%, As 47%; stretches Ga–As"}, {"frequency_cm-1": 277, "symmetry": "A1", "area_percent_of_strongest": null, "kinetic_energy_and_motion": "Ga 57%, As 27%, Se 15%; stretches Ga–As"}], "optical_modes_by_where_symmetry_allows_them": {"Raman": "3A1", "Raman and infrared": "4B2 + 7E"}, "mean_electronic_permittivity": null}, "ground_state": {"method": "r²SCAN", "program": "dft", "energy_above_hull_meV_per_atom": 9, "magnetic_order": "none"}, "notes_on_the_results": {"notes": ["In r²SCAN the crystal has almost no gap, so any laser would be in resonance.", "In r²SCAN the least direct gap is only 0.30 eV, just under our limit of 0.3 eV, below which the response to a field may not be converged.", "In r²SCAN the least direct gap is only 0.30 eV, under our limit of 0.7 eV, below which a response of third order depends strongly on the gap, and may not be converged. So the lines' areas, the permittivity and any longitudinal frequency are unsettled, and nothing that rests on them counts as a value.", "By the unsettled areas, the line of largest area, at 119 cm⁻¹ and of symmetry A1, has an efficiency of 18032 × 10⁻⁹ per cm and steradian, and 43% of the area of all the transverse lines. Together, they have 41661 × 10⁻⁹ per cm and steradian.", "In the vibration at 119 cm⁻¹, with the largest move of an atom taken as 0.1 Å, the first-order changes of length include +0.05 Å for Cu–Se (2.40 Å long) and −0.04 to −0.02 Å for Ga–As (2.44 to 2.45 Å long).", "For the three strongest lines by the unsettled areas, the sites with at least 15% of the kinetic energy are: Se (42%), Ga2 (40%) and As (19%) in the A1 line at 119 cm⁻¹; Se (55%) and Cu (43%) in the E line at 187 cm⁻¹; As (54%) and Se (43%) in the A1 line at 211 cm⁻¹. An element's sites are numbered in the structure's order.", "With a least direct gap of only 0.30 eV in r²SCAN, the Raman strengths are rough, and in our test a gap of 1.2 eV gave ZnO the wrong strongest line. They grow fast as a gap narrows, so any error in the gap shows in them, and a laser of 2.33 eV that is near the real gap, or above it, gives other strengths, by resonance.", "Polar modes are given at their transverse frequencies, with only the Raman area that is scattered within about 15 cm⁻¹ of those. Their longitudinal and oblique waves scatter at other frequencies, up to 285 cm⁻¹, and are left out of the lines, the total and the shares.", "A separate calculation of its harmonic spectrum, by frozen waves, found no imaginary mode at its own wavevectors."]}, "run_times": {"this_property": ["r²SCAN DFPT Γ-point phonons with their ground state, 2 runs (8 atoms): 36 s (200 k-points) and 1.7 min (864 k-points) on 16 vCPUs (AMD EPYC).", "r²SCAN DFPT Γ-point phonons, permittivity and Born charges with their ground state (8 atoms, 200 k-points, 1,600-point k-mesh for the density and further k-points of its own for the field's response): 79 s on 16 vCPUs (AMD EPYC).", "r²SCAN DFPT Raman tensors and χ⁽²⁾ with their ground state (8 atoms, 72 k-points, 980-point k-mesh for the density and further k-points of its own for the field's response): 9.3 min on 16 vCPUs (AMD EPYC).", "Together these used 3.5 vCPU-hours."]}}